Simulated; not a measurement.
{"step": "As–H + H in a bond of the channel → bare As + H₂, in a cell of charge +1", "site": "a dangling bond on As, backed by two Ga and one In", "place": "1.1 Å into the In₀.₅Ga₀.₅As from interface 2, the lower (110) face of In₀.₅Ga₀.₅As under Al₂O₃", "stack": "Al₂O₃ on In₀.₅Ga₀.₅As(110)", "series": ["H that takes the H off one passivated site (at H120, a dangling bond on As, backed by two Ga and one In) in a stack of Al₂O₃ on In₀.₅Ga₀.₅As(110), by that H", "the step X–H + H in a bond of the channel → bare X + H₂, in a cell of charge +1 (X is the site's own atom), at the dangling bonds in a stack of Al₂O₃ on In₀.₅Ga₀.₅As(110)"], "model": "The clean cell has 262 atoms and is 11.8 × 12.5 Å in the plane. It repeats 18 Å of In₀.₅Ga₀.₅As and 12 Å of amorphous Al₂O₃, with no vacuum. The cell is a periodic stack of 18 Å of In₀.₅Ga₀.₅As(110), at its own r²SCAN lattice in the plane, and 12 Å of amorphous Al₂O₃, of about 3.2 g/cm³. The alloy is ordered, with In and Ga in alternate (110) planes, and Ga in the outer ones. The channel's two faces have 8 Ga–O, 4 As–Al, 2 Ga–H and 2 As–H bonds. The film has just enough oxygen to close every shell. The learned potentials NEP89 and PET-MAD melted the film and cooled it over about 110 ps, with restraints that kept the faces' chosen bonds, the layers and a small dipole, and kept it from crystallising. It was chosen from several such quenches for a clean gap and a weak field in the channel, in r²SCAN. r²SCAN made and undid 12 defects in it, to let it settle, and relaxed its atoms and its period. A real interface has many local structures, and this is only one model. Its faces' As was allowed to bond to the film's metal but not to O, which sets a large dipole. Six As and two Ga atoms there are threefold. In HSE06 the film's bands, and probably its defects' levels with them, lie 1.5 eV lower against the channel than on a cation-terminated (001) face, and the barrier for electrons is 1.2 eV in place of 2.8. Measured barriers are nearer the latter.", "method": "Plane-wave PAW DFT in our DFT code, with waves that fade out about a cutoff of 510 eV and end at 561, the one k-point (¼, ¼, ¼) and 0.01 eV of Gaussian smearing. A model of springs sketched routes for this step, with its possible partners and the sides from which they meet. A learned potential followed those, and proposed 4 routes. The meta-GGA r²SCAN took a single point at each one's top, and relaxed the ends of each, with all atoms free in a fixed lattice. It ran a climbing-image nudged elastic band of five inner images on 3 of them, and the one with about the lowest top is given, with a preference for the named bonds and for low ends. The values in the screened hybrid HSE06 and the double range-separated hybrid HISS are single points on r²SCAN's structures. A charge's periodic images are removed by this study's own solution of Komsa and Pasquarello's model for layered dielectrics. A band edge is the bulk's in the same functional, lined up by the potential in its layer. Every functional's start, top and end were solved with a search for lower electronic states. This is one step at one site of one model, and another mechanism can be lower. The energies have no vibrations, tunnelling or temperature.", "known_errors": "Against 10 measured activation energies of H₂'s reaction with dangling bonds and of the H's loss, with zero-point terms, HSE06 was 0.35 eV off on average (16% of their size). That missed our marks, but beat predicting no change between like cases. The others' mean misses were: HISS 0.36 eV (17%), r²SCAN 0.39 eV (18%). At the Si and Ge of a channel, its barriers counted from H₂ in the gas were on average 0.33 eV too low (21%), and its energies to free an H atom 0.48 eV too high (18%). Some of the measured barriers count from H₂ dissolved in the oxide, which could move that first error by 0.1 eV (6%) either way. Those are all in Si, SiGe, SiC or SiO₂, and no other material's, passivant's or step's energy was checked. This stack's HSE06 barrier for holes from In₀.₅Ga₀.₅As into amorphous Al₂O₃, as a mean over its interfaces, is 1.04 eV (39%) over one laboratory's measurement. This stack's HSE06 barrier for electrons from the valence edge of In₀.₅Ga₀.₅As into amorphous Al₂O₃, as a mean over its interfaces, is 1.63 eV (48%) under the median of 2 laboratories' measurements. In 162 cases drawn at random, a wider search from another seed found a top over 0.1 eV lower in r²SCAN for 11, by up to 1.05 eV (65% of its barrier). In 124 cases, VASP's r²SCAN barrier on the same structures differed by 0.01 eV on average (0.9%).", "notes": ["In r²SCAN H264 starts on As31 alone, and not midway in a bond.", "The hybrids' values are single points on r²SCAN's path.", "In r²SCAN another route's end, with the products placed otherwise, lies 0.33 eV under this one's, so the barrier from there is that much higher.", "In HSE06, HISS and r²SCAN the top has a hole in the stack's own bands, or on atoms further from the site. Its energy then may depend on this thin cell, so no barrier or reaction energy uses it.", "In HSE06, HISS and r²SCAN the end has two holes in the stack's own bands, or on atoms further from the site. Its energy then may depend on this thin cell, so no barrier or reaction energy uses it."], "conventions": "The reaction energy is the end's less the start's. Each is this route's own local minimum, with the reactants or the products side by side, and their lowest form can lie well under it. Atoms keep their numbers in the clean stack, but for added ones and the site's own H, which follow those, and z runs across the layers. Each near atom is given in one periodic image, so a bond may cross the cell's edge. An IAO charge is an atom's charge in our DFT code's intrinsic atomic orbitals. This thin cell's gap is wider than the bulk's, so it can hold a carrier on atoms that it would leave in a thick layer.", "bonds_in_r²SCAN": {"broken": ["As9–H263", "As31–H264"], "formed": ["In19–As31", "H263–H264"]}, "paths": {"r²SCAN": {"note": "These energies are of the electronic state that the band followed. With the atoms unmoved, the search for lower states lowered the top by 0.10 eV. Only the start, top and end were searched.", "distance_along_it_angstrom": [0.0, 0.72, 1.62, 2.21, 2.88, 3.45, 4.0], "uncorrected_energy_eV": [0.0, 0.12, 0.52, 0.66, 1.25, 1.04, 1.01], "lengths_angstrom": {"As9–H263": [1.51, 1.51, 1.52, 1.52, 1.91, 2.31, 2.36], "In19–As31": [3.72, 3.56, 3.04, 2.77, 2.67, 2.67, 2.67], "In19–H264": [2.19, 2.15, 2.31, 2.71, 2.94, 3.15, 3.25], "As31–H264": [1.53, 1.52, 1.52, 1.52, 1.98, 2.31, 2.43], "H263–H264": [2.16, 1.92, 1.56, 1.4, 0.83, 0.75, 0.75]}}}, "hydrogen's_vibrations_in_r²SCAN": {"moving_atoms_with_all_others_held": ["H263", "H264"], "harmonic_modes_per_cm": {"start": [426, 503, 595, 678, 2051, 2179], "top": ["398i", 542, 703, 749, 911, 2564], "end": [369, 431, 647, 682, 703, 4135]}, "zero_point_energy_to_add_eV": {"barrier": {"H": -0.06, "D": -0.042}, "reverse_barrier": {"H": -0.093, "D": -0.066}, "reaction_energy": {"H": 0.033, "D": 0.023}}}, "electrons_in_HSE06": {"gap of In₀.₅Ga₀.₅As, eV": 0.52, "start": {"iao_charges": {"H263": 0.03, "H264": -0.06, "As9": -0.09, "In19": 0.4, "As31": 0.01}, "localised orbitals over the valence edge of In₀.₅Ga₀.₅As": [{"eV": 1.61, "spin": "both", "filling": 0.0, "largest_shares": {"In19": 0.12, "Ga4": 0.07, "H264": 0.04, "Ga30": 0.03}}]}, "top": {"iao_charges": {"H263": -0.01, "H264": 0.03, "As9": -0.08, "In19": 0.25, "As31": -0.16}, "hirshfeld_spins": {"As9": 0.47, "As105": -0.38, "H264": 0.08}}, "end": {"iao_charges": {"H263": 0.01, "H264": -0.02, "As9": -0.23, "In19": 0.24, "As31": -0.14}, "hirshfeld_spins": {"As105": -0.4, "As6": 0.08}}}, "ends_in_r²SCAN": {"start": [{"atom": "H263", "bonds_angstrom": {"As9": 1.512}}, {"atom": "H264", "bonds_angstrom": {"As31": 1.527}}, {"atom": "As9", "bonds_angstrom": {"H263": 1.512, "Ga8": 2.486, "Ga10": 2.561, "In19": 2.628}, "bond_angles_degrees": [83.2, 83.3, 83.3, 117.9, 118.0, 120.0]}, {"atom": "In19", "bonds_angstrom": {"As16": 2.539, "As14": 2.541, "As9": 2.628}, "bond_angles_degrees": [115.8, 119.8, 124.4]}, {"atom": "As31", "bonds_angstrom": {"H264": 1.527, "Ga34": 2.522, "Ga36": 2.53, "In46": 2.658}, "bond_angles_degrees": [95.6, 105.5, 106.7, 114.1, 114.1, 117.5]}], "end": [{"atom": "H263", "bonds_angstrom": {"H264": 0.748}}, {"atom": "H264", "bonds_angstrom": {"H263": 0.748}}, {"atom": "As9", "bonds_angstrom": {"Ga8": 2.449, "Ga10": 2.513, "In19": 2.604}, "bond_angles_degrees": [102.1, 102.7, 108.3]}, {"atom": "In19", "bonds_angstrom": {"As9": 2.604, "As16": 2.608, "As14": 2.624, "As31": 2.667}, "bond_angles_degrees": [107.2, 108.4, 108.8, 110.1, 110.2, 112.1]}, {"atom": "As31", "bonds_angstrom": {"Ga34": 2.511, "Ga36": 2.534, "In46": 2.601, "In19": 2.667}, "bond_angles_degrees": [105.5, 107.5, 108.4, 111.1, 111.8, 112.3]}]}, "near_atoms_in_r²SCAN_angstrom": {"start": {"H264": [-2.04, 0.08, 0.7], "H263": [-0.5, -0.05, -0.82], "As31": [-1.01, 0.06, 1.82], "Ga36": [0.27, -2.11, 1.6], "As9": [-1.03, -0.06, -2.24], "As22": [1.67, -2.1, -0.44], "Ga34": [0.29, 2.21, 1.59], "As20": [1.71, 2.15, -0.45], "In19": [-3.37, 0.06, -1.05], "Ga8": [0.29, 2.04, -2.43], "In13": [3.24, 0.02, -0.58], "Ga10": [0.15, -2.33, -2.34], "O170": [1.41, 1.14, -3.97], "As47": [1.6, -2.02, 3.66], "As45": [1.61, 2.15, 3.67], "In46": [-2.78, 0.07, 3.8], "O121": [1.31, -2.21, -3.99], "As16": [-4.46, -2.17, -0.52], "As14": [-4.39, 2.32, -0.49], "Al152": [1.44, -0.55, -4.71], "As12": [-1.43, -4.08, -2.91], "O133": [-0.22, -0.56, -5.48], "O119": [-1.25, 2.42, -5.2], "Al143": [-1.37, 0.77, -5.75], "O228": [-3.01, 0.3, -5.15], "Ga4": [5.72, -2.1, -2.33], "Ga2": [5.77, 2.25, -2.28]}, "top, those over 0.1 Å from the start": {"H264": [0.0, 0.0, 0.0], "H263": [-0.1, -0.01, -0.82], "As31": [-1.16, 0.08, 1.6], "As9": [-1.15, -0.05, -2.42], "In19": [-2.9, 0.07, -0.43], "As16": [-4.38, -2.06, -0.48], "As14": [-4.34, 2.23, -0.46], "Ga4": [5.79, -2.03, -2.27]}, "end, those over 0.1 Å from the start": {"H264": [0.51, 0.04, -0.13], "H263": [0.06, -0.02, -0.72], "As31": [-1.14, 0.05, 1.66], "As9": [-1.28, -0.07, -2.66], "In19": [-2.72, 0.03, -0.49], "Ga8": [0.21, 1.85, -2.38], "Ga10": [0.06, -2.17, -2.33], "In46": [-2.75, 0.07, 3.7], "As16": [-4.3, -2.04, -0.43], "As14": [-4.24, 2.17, -0.41], "O228": [-3.07, 0.32, -5.28], "Ga4": [5.91, -2.08, -2.26], "Ga2": [5.92, 2.17, -2.19]}}, "other_routes_in_r²SCAN": ["Its top lies 0.01 eV under the given one's.", "Its top lies 0.00 eV over the given one's."], "in_a_second_code_eV": {"about": "r²SCAN single points on the same structures, over the start and uncorrected.", "VASP 6.6.1": {"top": 1.15, "end": 0.99}, "our DFT code": {"top": 1.14, "end": 1.0}}, "run_times": ["r²SCAN relaxation in our DFT code (262 atoms): 150 s on 16 vCPUs (AMD EPYC).", "r²SCAN single point with a search for lower states in our DFT code, 5 runs (261 to 263 atoms): 126 to 913 s each on 32 vCPUs (AMD EPYC, AMD EPYC 9755, Intel Xeon).", "searches for saddles and their ends with a learned potential, and not DFT (263 atoms): 71 s on one shared H100.", "r²SCAN single point in our DFT code, 4 runs (263 atoms): 82 to 214 s each on 16 vCPUs (AMD EPYC, Intel Xeon).", "r²SCAN relaxation of a reaction's end in our DFT code, 8 runs (263 atoms): 167 to 1,460 s each on 16 vCPUs (AMD EPYC, AMD EPYC 9755, Intel Xeon).", "r²SCAN elastic band in our DFT code, 3 runs (263 atoms): 1,063 to 1,905 s each on 32 vCPUs (AMD EPYC, AMD EPYC 9755).", "r²SCAN relaxation of a reaction's end in our DFT code (261 atoms): 496 s on 32 vCPUs (Intel Xeon).", "HSE06 single point with a search for lower states in our DFT code, 2 runs (262 to 263 atoms): 987 to 1,264 s each on 60 vCPUs (AMD EPYC).", "HSE06 single point with a search for lower states in our DFT code, 3 runs (261 to 263 atoms): 55 to 92 s each on one H100.", "HISS single point with a search for lower states in our DFT code, 5 runs (261 to 263 atoms): 72 to 110 s each on one H100.", "r²SCAN displacements of hydrogen in our DFT code, 3 runs (263 atoms): 696 to 1,378 s each on 16 vCPUs (AMD EPYC, Intel Xeon)."]}